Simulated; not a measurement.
{"formula": "CaY4Pd5", "space_group": "P4/mmm", "property": "relaxed structure and formation energy", "method": {"name": "r²SCAN", "program": "dft", "known_error": "On alloys and other crystals with few anions or none in our tests, it missed measured formation enthalpies by 0.05 eV per atom and volumes by 1.5% on average. Its competing phases and elements may have used any of our builds. Put on one zero, their energies agreed within 0.13 meV per atom in nine of ten, but about one magnetic run in fifty ended in another state."}, "notes": ["A learned potential took the relaxation's first steps, and DFT finished it. No distortion of lower symmetry was looked for, except any that an order of spins or orbitals brings, so the crystal may be unstable against one.", "The hull is built from a list of measured and predicted phases of these elements, in the same method. Most of those were relaxed by a learned potential and then loosely by DFT, which in a few left the potential's cell as it was.", "In our tests the cohesive energies of 22 transition metals missed by 0.4 eV per atom on average, and a compound carries its elements' errors in proportion.", "The states at the Fermi level are averaged over about 0.1 eV.", "A label such as Y1 counts that element's sites, in the structure's order.", "The formation energy is relative to fcc Ca, hcp Y (ferromagnetic in r²SCAN, unlike the real metal; the moments lower that metal by about 40 meV per Y atom) and fcc Pd (ferromagnetic in r²SCAN, unlike the real metal; the moments lower that metal by about 10 meV per Pd atom).", "Our list of phases has no other structure of this formula, so none was compared."], "structure": {"cell": {"a": 3.499, "c": 17.587}, "sites": [["Ca", "1a", 0, 0, 0], ["Y", "2g", 0, 0, 0.201], ["Y", "2g", 0, 0, 0.4006], ["Pd", "1d", 0.5, 0.5, 0.5], ["Pd", "2h", 0.5, 0.5, 0.1107], ["Pd", "2h", 0.5, 0.5, 0.3021]], "relaxed_in": "r²SCAN", "before_relaxation": {"source": "a calculated one from the Alexandria database", "space_group": "P4/mmm", "cell": {"a": 3.491, "c": 17.973}, "sites": [["Ca", "1a", 0, 0, 0], ["Y", "2g", 0, 0, 0.2005], ["Y", "2g", 0, 0, 0.4007], ["Pd", "1d", 0.5, 0.5, 0.5], ["Pd", "2h", 0.5, 0.5, 0.1098], ["Pd", "2h", 0.5, 0.5, 0.3019]]}}, "values": {"formation_energy_eV_per_atom": -0.857, "energy_above_hull_meV_per_atom": 17, "cohesive_energy_eV_per_atom": 4.76, "band_gap_eV": 0.0, "states_at_fermi_level_per_eV_per_atom": 0.56, "unenhanced_sommerfeld_coefficient_mJ_per_K2_per_mol_of_atoms": 1.33, "density_g_per_cm3": 7.15, "volume_Å3_per_atom": 21.53, "magnetic_order": "none", "dimensions_of_bonding": 3, "is_polar": false, "nearest_neighbours_Å": {"Y–Pd": 2.94, "Ca–Pd": 3.15}, "neighbours": {"Ca": "8 Pd at 3.15 Å, 4 Ca at 3.50 Å and 2 Y at 3.54 Å", "Y1": "8 Pd (4 at 2.94 and 4 at 3.05 Å), 5 Y (4 at 3.50 and 1 at 3.51 Å) and 1 Ca at 3.54 Å", "Y2": "8 Pd (4 at 3.02 and 4 at 3.03 Å) and 6 Y (5 at 3.50 and 1 at 3.51 Å)", "Pd1": "8 Y at 3.03 Å and 6 Pd (2 at 3.48 and 4 at 3.50 Å)", "Pd2": "4 Y at 2.94 Å, 4 Ca at 3.15 Å and 5 Pd (1 at 3.37 and 4 at 3.50 Å)", "Pd3": "8 Y (4 at 3.02 and 4 at 3.05 Å) and 6 Pd (1 at 3.37, 1 at 3.48 and 4 at 3.50 Å)"}, "lowest_mixture_of_other_formulas": [{"formula": "YPd", "space_group": "Cmcm", "share_of_atoms": 0.6, "formation_energy_eV_per_atom": -0.921, "structure_is_from": "the Materials Project"}, {"formula": "CaYPd2", "space_group": "P4/mmm", "share_of_atoms": 0.4, "formation_energy_eV_per_atom": -0.805, "structure_is_from": "Alexandria"}], "energy_above_that_mixture_meV_per_atom": 17}, "notes_on_the_results": {"notes": ["The relaxed crystal is itself among the listed phases, one from Alexandria.", "No lower state came from starting with parallel or opposed spins."]}, "run_times": {"relaxation_and_ground_state": ["The learned potential PET-MAD, first guess at the structure, which DFT may not use (10 atoms): 9 s on 4 vCPUs (AMD EPYC).", "r²SCAN single point, 11 runs: from 8 s (10 atoms, 144 k-points, light settings) to 32 s (20 atoms, 72 k-points, spin-polarised, light settings) on 4 vCPUs (AMD EPYC), summing to 3.2 min.", "r²SCAN single point (20 atoms, 81 k-points, spin-polarised, light settings): 13 s on 16 vCPUs (AMD EPYC).", "r²SCAN relaxation, 2 runs (10 atoms, 4 steps): 5 s (256 k-points) and 11 s (392 k-points) on 16 vCPUs (AMD EPYC).", "r²SCAN single point with band energies (10 atoms, 256 k-points, bands at 130 k-points): 13 s on 16 vCPUs (AMD EPYC).", "Together these used 25 vCPU-minutes."]}}